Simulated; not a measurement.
{"fragment": "CH3NC(CH2)N", "formula": "C3H5N2", "face": "NiSi₂(111)", "about": "Part of a network of reactions for the thermal atomic layer deposition of NiSi2 on itself. The slab was cut from the crystal at rev-vdW-DF2's lattice (a = 5.437 Å), and is 10.9 Å thick, with its lowest 50% of atoms held and Si outermost. In rev-vdW-DF2 it had the lowest surface energy of 18 endings of 9 low-index faces that aren't polar, each in its smallest cell, at chemical potentials midway between those of the film's equilibria with its two neighbouring solids. In rev-vdW-DF2's tests of this slab with Cl, CO and an adatom, a finer k-mesh than the energies' moved an energy of adsorption by up to 0.02 eV (2.5%), a wider cell (where the site was the same) by 0.009 eV (1.1%), and more held layers by 0.01 eV (1.2%), where the percentages are of those energies' mean size.", "method": "Plane-wave PAW DFT. rev-vdW-DF2 made the structures and vibrations, from starts that learned potentials proposed, and r²SCAN+rVV10, optB88-vdW and RPBE are single points on those structures. optB88-vdW is close kin to rev-vdW-DF2, so their agreement shows little, and RPBE has no dispersion, so it binds large fragments too weakly. A star marks what is adsorbed. Each fragment is alone in its cell on a clean face, where a film that grows is crowded and rough. Energies are electronic, with no zero-point energy unless they say so. The slab is Ni36Si72, with its lowest 54 atoms held, in a cell of 1.15 nm² by 27.5 Å, with a dipole correction. Its k-mesh is 2×2 shifted for structures and 3×3 shifted for energies, which are extrapolated from a Gaussian smearing of 0.2 eV. Each energy had a search for lower electronic states. rev-vdW-DF2's also tested for a magnet, and the other methods have spin only where it found one. Free molecules and solids were relaxed in rev-vdW-DF2 too, in cells and meshes of their own, and each method has one cutoff for them and the slab. Atoms count as bonded within 1.22 times the sum of their covalent radii plus 0.1 Å, and hollows of different stacking aren't told apart. Wavenumbers are with the slab held still, so by the reduced mass the stretch of a bond to one of its atoms is too low, by up to about half where that atom is much the lighter.", "search": "The learned potential PET-MAD relaxed 112 starts, which were made by docking it at random sites. It then tried 96 changes to the lowest. Another learned potential relaxed 144 more starts. DFT relaxed 4 of the proposed structures.", "known_errors": ["Against 9 binding energies of H, O and small molecules on Ru, Rh and Ir, derived from measurements, the mean absolute error was 0.33 eV (29% of the mean size) in rev-vdW-DF2, 0.49 (43%) in r²SCAN+rVV10, 0.33 (29%) in optB88-vdW and 0.29 (25%) in RPBE. In rev-vdW-DF2, all of them were too strong. RPBE's error is mostly that of NH₃ and two alkanes, which it binds too weakly or not at all. In rev-vdW-DF2, 7 differences between them of over 0.2 eV (0.61 on average) were 25% off, and 100% had the right sign. So rev-vdW-DF2 missed our pass mark (0.2 eV and 25%, with differences under 50% off and 85% right in sign). Trends between faces are barely tested. No measured case had a halogen, a precursor or a large ligand, or was on Mo or a compound.", "A random 75 early fragments were searched again, about three times as hard and from another seed. In rev-vdW-DF2 that found a state over 0.1 eV lower (3% of a mean formation energy) in 6 of them, by at most 0.8 eV. The larger ones among them had had about 50 to 65 starts on PET-MAD, where later ones have 112."], "first_starts_that_became_something_else_on_PET-MAD": {"cyclo[C(NCH3)CH2N]*": 2}, "formation_energy_eV": {"reaction": "3 CH4(g) + 2 NH3(g) → CH3NC(CH2)N* + 6.5 H2(g)", "rev-vdW-DF2": 3.21, "r²SCAN+rVV10": 3.67, "optB88-vdW": 3.06, "RPBE": 4.89, "range": "1.83 eV, 49% of their mean size (0.61 eV without RPBE)", "signs": "agree"}, "in_rev-vdW-DF2": {"bonded": "C to 1 Si; N to 1 Ni and 1 Si; N to 1 Si", "bonds_to_the_slab_Å": {"C1–Si(s)": [2.08], "N5–Si(s)": [1.74], "N5–Ni(s)": [2.12], "N6–Si(s)": [1.8]}, "own_bonds_Å": {"C1–C4": 1.48, "C4–N5": 1.33, "C4–N6": 1.39, "N6–C7": 1.46}, "bader_charge_e": -1.94, "bader_charges_e": {"C1": -0.45, "C4": 0.93, "N5": -1.5, "N6": -1.38, "C7": 0.32}, "work_function_eV": {"clean": 4.74, "with_it": 4.21}, "d_band_centre_of_the_bonded_atoms_when_clean_eV": -2.67, "largest_move_of_a_slab_atom_Å": 0.25, "poses_and_their_eV_above_it_on_the_structures_mesh": [["C to 1 Si; N to 1 Ni and 1 Si; N to 1 Si", 0.0], ["C to 1 Si; N to 1 Ni and 1 Si; N to 1 Si", 0.23]], "structure_Å": "C1 0.00 0.00 1.97; H2 -0.41 0.97 2.27; H3 0.77 -0.33 2.67; C4 -1.02 -1.02 1.66; N5 -2.20 -0.75 1.11; N6 -0.65 -2.36 1.67; C7 0.36 -2.86 2.60; H8 0.33 -3.96 2.57; H9 1.38 -2.54 2.34; H10 0.13 -2.53 3.62; Si(s) 0.93 0.34 0.14; Ni(s) -2.67 -1.81 -0.66; Si(s) -2.68 0.53 0.02; Si(s) -0.78 -2.98 -0.01"}, "run_times": ["a search for a fragment's poses with the learned potential PET-MAD (118 atoms): 966 s on 16 vCPUs (AMD EPYC).", "relaxations with a learned potential, and not DFT (118 atoms): 24 s on one shared H100.", "rev-vdW-DF2 relaxation of a slab, 5 runs (108 to 118 atoms): 33 to 187 s each on 16 vCPUs (AMD EPYC, Intel Xeon).", "rev-vdW-DF2 single point on a slab, with a search for lower electronic states, 3 runs (108 to 118 atoms): 26 to 820 s each on 16 vCPUs (AMD EPYC, Intel Xeon).", "r²SCAN+rVV10 single point on a slab, with a search for lower electronic states, 2 runs (108 to 118 atoms): 128 to 156 s each on 16 vCPUs (AMD EPYC).", "optB88-vdW single point on a slab, with a search for lower electronic states, 2 runs (108 to 118 atoms): 47 to 58 s each on 16 vCPUs (AMD EPYC).", "RPBE single point on a slab, with a search for lower electronic states, 2 runs (108 to 118 atoms): 45 to 62 s each on 16 vCPUs (AMD EPYC, Intel Xeon).", "rev-vdW-DF2 force constants of an adsorbate by finite differences in the DFT code, 2 runs (118 atoms): 476 to 910 s each on 16 vCPUs (AMD EPYC, Intel Xeon)."]}